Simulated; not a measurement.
{"formula": "BaCaMgSbP", "space_group": "Cmc2_1", "property": "point defect", "of": {"defect": "interstitial H"}, "method": {"name": "HSE06 supercell at one k-point, with the atoms held where r²SCAN+rVV10 left them after a search in PBEsol, and corrected for its size", "program": "VASP 6.6.1, with our DFT code for the band gap and the permittivities, and pydefect 0.10.1 for the correction", "known_error": "Hydrogen's levels were 0.09 eV from measured ones on average in eight semiconductors."}, "notes": ["Charges from +1 to −1 were calculated, in a supercell of 50 atoms whose images lie 11.8 Å apart. There, at one mean-value k-point, away from Γ, VASP relaxed eleven defect structures with PBEsol, and then, with r²SCAN+rVV10, the best at each charge that the defect held. A relaxation stops, often at its first step in the second functional, once it is predicted to gain under 4 meV more in the first or 8 meV in the second, and that gain is counted. One that runs out of steps may have up to 50 meV left. The size correction (after Kumagai and Oba) uses a static permittivity of 13.8 to 16.6 by axis.", "Only its likeliest places were calculated, so a lower one may have been missed. Only the nearest neighbours are listed, so longer bonds may be left out.", "The remaining notes are on the crystal's structure and ground state.", "Without spin–orbit coupling, a narrow gap in r²SCAN+rVV10 of a compound of Sb, Te, Hg or Tl can be too wide as well as too narrow."], "structure": {"cell": {"a": 4.514, "b": 17.364, "c": 7.668}, "sites": [["Ba", "4a", 0, 0.2166, 0], ["Ca", "4a", 0, 0.0333, 0.3654], ["Mg", "4a", 0, 0.4073, 0.1951], ["Sb", "4a", 0, 0.4344, 0.5741], ["P", "4a", 0, 0.1574, 0.6087]], "relaxed_in": "r²SCAN+rVV10", "starting_structure": "a calculated one from the Open Quantum Materials Database"}, "values": {"host_band_gap_eV": 1.3, "stable_charges": [1, -1], "transition_levels": [{"charges": "+1/-1", "above_valence_band_eV": 0.65, "below_conduction_band_eV": 0.65}]}, "ground_state": {"method": "r²SCAN+rVV10", "program": "our DFT code", "energy_above_hull_meV_per_atom": 21, "magnetic_order": "none"}, "notes_on_the_results": {"notes": ["VASP then ran HSE06 on three of the defect's structures and on the perfect cell, with the atoms held. Those are the states that were stable in r²SCAN or might become so, and the hybrid hasn't tested any other charge. The valence-band top is the perfect cell's highest level, moved by r²SCAN's step from its k-point to the true top, and the gap of 1.3 eV is HSE06's by our DFT code. These values leave out spin–orbit coupling, which narrows the ground state's gap by 0.08 eV.", "As the Fermi level rises through the gap, the defect's charge goes from +1 to −1. (+1/−1) lies 0.65 eV above the valence-band top and 0.65 eV below the conduction-band bottom. It takes more than one electron at once (negative U), and there the charge 0 lies 0.61 eV higher by a hydrogen-like estimate.", "Counting from the valence-band top, the study from r²SCAN+rVV10's energies, in the same gap, has (+1/−1) at 0.57 eV.", "At a charge of +1, it has 1 P at 1.45 Å. At a charge of −1, it has 1 Mg at 2.03 Å and 3 Ba at 2.52 to 2.60 Å."]}, "run_times": {"this_property": ["Our DFT code, r²SCAN single point, 2 runs (10 atoms): 9 s (36 k-points) and 18 s (160 k-points) on 4 vCPUs (AMD EPYC).", "Our DFT code, r²SCAN single point with band energies, 2 runs (10 atoms, 36 k-points): 15 s (bands at 17 k-points) and 26 s (bands at 62 k-points) on 4 vCPUs (AMD EPYC).", "Our DFT code, HSE06 single point with band energies (10 atoms, 48 k-points, bands at 1 k-point): 1.9 min on 16 vCPUs (Intel Xeon).", "Our DFT code, r²SCAN single point with band energies (10 atoms, 80 k-points, bands at 4 k-points): 23 s on 4 vCPUs (Intel Xeon).", "Our DFT code, r²SCAN DFPT Γ-point phonons, permittivity and Born charges with their ground state (10 atoms, 80 k-points, 270-point k-mesh for the density and further k-points of its own for the field's response): 2.5 min on 16 vCPUs (Intel Xeon).", "pydefect, finite-size charge corrections, 13 runs: 1 to 3 s each on 4 vCPUs (AMD EPYC), summing to 23 s.", "Its runs, timed or not, include those on the perfect crystal, and the semilocal search for the defect's structures."]}}